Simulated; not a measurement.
{"formula": "Sc2TeO6", "space_group": "P4_2/mnm", "property": "point defect", "of": {"defect": "N on O's site", "site": ["O", "8j", 0.3117, 0.3117, 0.3463]}, "method": {"name": "r²SCAN supercell at one k-point, searched from several starting structures in PBEsol, corrected for its size, and set against HSE06's band edges", "program": "VASP 6.6.1, with our DFT code for the band edges and the permittivity, and pydefect 0.10.1 for the correction", "known_error": "Twenty-four acceptors' levels were 0.26 eV from measured ones on average, and mostly too deep; formation energies were 0.5 eV off for Schottky and Frenkel pairs, nearly all in halides, and a like calculation of neutral oxygen vacancies was 0.8 eV off."}, "notes": ["Charges from +1 to −1 were calculated, in a supercell of 72 atoms whose images lie 9.5 Å apart. There, at one mean-value k-point, away from Γ, VASP relaxed eleven defect structures with PBEsol, and then, with r²SCAN, the best at each charge that the defect held. A relaxation stops, often at its first step in the second functional, once it is predicted to gain under 4 meV more in the first or 8 meV in the second, and that gain is counted. One that runs out of steps may have up to 50 meV left. The size correction (after Kumagai and Oba) uses a static permittivity of 14.7 to 15.6 by axis. Of two sites it is on the one that is lowest at a charge of −1, by 0.00 eV in PBEsol. Its other charges were started only there, and on another site its levels may differ.", "N₂ and O₂ are taken as no richer than at 1000 K and 1 bar, and all else is at 0 K.", "Each charge's spin was chosen at a k-point that splits degenerate levels, and in PBEsol unless another came close there, so a higher one may be the true one. Only the nearest neighbours are listed, so longer bonds may be left out. HSE06 often makes so wide a gap too narrow, by a few tenths of an eV or, in the widest, by over 2 eV, so levels may lie further from one edge or both than is given, and one just inside the true gap may be missed. The edges' error also passes into the formation energies of charged states, and of those with a shallow or localised carrier.", "The remaining notes are on the crystal's structure and ground state.", "The gap in r²SCAN is typically 20 to 30% too narrow, by our tests."], "caution": "Some of these results are doubtful; see the notes after them.", "values": {"host_band_gap_eV": 4.35, "stable_charges": [1, 0, -1], "transition_levels": [{"charges": "+1/0", "above_valence_band_eV": 0.81, "below_conduction_band_eV": 3.54}, {"charges": "0/-1", "above_valence_band_eV": 2.16, "below_conduction_band_eV": 2.19}], "formation_energy_with_fermi_level_at_valence_band_top_eV": {"+1": 3.69, "0": 4.5, "-1": 6.66}, "formation_energy_with_fermi_level_in_mid_gap_eV": 4.49, "growth_for_these_energies": {"favours_the_defect": "most", "chemical_potentials_from_elements_at_0_K_eV": {"N": -1.03, "O": -1.36}, "in_equilibrium_with": ["N₂ gas at 1000 K and 1 bar", "solid Sc₆TeO₁₂ (structure by analogy)", "solid Sc₂Te₅O₁₃ from the Materials Project"]}, "unpaired_electrons": {"+1": 2, "0": 1, "-1": 0}, "capture_of_a_carrier": {"charge_before": 0, "captures": "electron", "zero_phonon_line_eV": 2.18, "relaxation_energy_eV": 1.03, "mean_phonon_energy_meV": 63, "huang_rhys_factor": 16.4, "classical_barrier_to_nonradiative_capture_eV": 0.33, "emission_peak_if_radiative_eV": 1.16, "emission_width_at_300_K_eV": 0.65}}, "structure": {"cell": {"a": 4.739, "c": 9.46}, "sites": [["Sc", "4e", 0, 0, 0.3351], ["Te", "2a", 0, 0, 0], ["O", "4f", 0.2889, 0.2889, 0], ["O", "8j", 0.3117, 0.3117, 0.3463]], "relaxed_in": "r²SCAN", "starting_structure": "a calculated one from the Alexandria database"}, "ground_state": {"method": "r²SCAN", "program": "our DFT code", "energy_above_hull_meV_per_atom": 11, "magnetic_order": "none"}, "notes_on_the_results": {"notes": ["Aligned by the mean electrostatic potential, HSE06's valence-band top lies 0.79 eV below r²SCAN's, and its conduction-band bottom 0.48 eV above r²SCAN's, whose gap is 3.08 eV with the supercell's settings. These values leave out spin–orbit coupling, which hardly changes the ground state's gap. Unless it is said below, a deep level stays put while those edges move, so its depth changes by that edge's shift.", "At a charge of −1, it has 1 Te at 1.90 Å and 2 Sc at 2.03 to 2.06 Å, where O had 1 Te at 1.92 Å and 2 Sc at 2.09 to 2.13 Å. At a charge of 0, with one unpaired electron and 76% of the atoms' spin on one N, it has 1 Te at 1.97 Å and 2 Sc at 2.13 to 2.20 Å, where O had 1 Te at 1.92 Å and 2 Sc at 2.09 to 2.13 Å. At a charge of +1, with two unpaired electrons and 70% of the atoms' spin on one N, it has 1 Te at 2.03 Å and 2 Sc at 2.24 to 2.37 Å, where O had 1 Te at 1.92 Å and 2 Sc at 2.09 to 2.13 Å.", "At a charge of 0 the defect can capture an electron from the conduction-band bottom, which frees 2.18 eV. The atoms then move, by 1.6 amu^½ Å in mass-weighted distance, and give 1.03 eV to phonons, so the emission peaks at 1.16 eV. Of that relaxation, 0.36 eV is the correction for the cell's size, mostly for the ions' polarisation beyond it. The motion and its forces are only those within the cell. By the forces that set off that motion, the phonons' mean energy is 63 meV, and so the Huang–Rhys factor is 16. That makes the band 0.60 eV wide at half its height in the cold, and 0.65 eV at 300 K. The two states' parabolas cross 0.33 eV up, which is the classical barrier to capture without light. Any error in HSE06's gap passes into these energies. Stiff modes rule the phonons' mean energy, so the Huang–Rhys factor is a lower bound. The electron is taken from its band's edge, though by this method it first traps itself in this crystal, by 0.73 eV, which would lower the zero-phonon line by as much. In our tests in GaN, this method's emission peaks were 0.15 to 0.9 eV too low.", "The remaining notes are on the crystal's structure and ground state.", "The crystal lies 11 meV per atom above another structure of this formula, one from the Materials Project in space group P321."]}, "run_times": {"this_property": ["Our DFT code, r²SCAN single point (18 atoms, 75 k-points): 12 s on 4 vCPUs (Intel Xeon).", "Our DFT code, HSE06 single point with band energies (18 atoms, 32 k-points, bands at 1 k-point): 21 s on 16 vCPUs (AMD EPYC).", "Our DFT code, r²SCAN single point with band energies (18 atoms, 108 k-points, bands at 4 k-points): 21 s on 4 vCPUs (Intel Xeon).", "Our DFT code, r²SCAN DFPT Γ-point phonons, permittivity and Born charges with their ground state (18 atoms, 75 k-points, further k-points of its own for the field's response): 21 s on 16 vCPUs (AMD EPYC).", "pydefect, finite-size charge corrections, 12 runs: 1 to 3 s each on 4 vCPUs (AMD EPYC), summing to 26 s.", "Its runs, timed or not, include those on the perfect crystal, and any on an element, but not those behind its hull of competing phases."]}}